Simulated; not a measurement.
{"fragment": "MoOBr3", "formula": "MoOBr3", "covered_by": "C*, 10 in the cell, or 8.9 a nm²", "face": "Mo(110)", "about": "Part of a network of reactions for the thermal atomic layer deposition of Mo on itself. The slab was cut from the crystal at rev-vdW-DF2's lattice (a = 3.149 Å), and is 6.7 Å thick, with its lowest 50% of atoms held. In rev-vdW-DF2's tests of this slab with Cl, CO and an adatom, a finer k-mesh than the energies' moved an energy of adsorption by up to 0.03 eV (1.5%), a wider cell (where the site was the same) by 0.02 eV (0.8%), and more held layers by 0.02 eV (0.9%), where the percentages are of those energies' mean size. ", "method": "Plane-wave PAW DFT in our DFT code. rev-vdW-DF2 made the structures and vibrations, from starts that learned potentials proposed, and r²SCAN+rVV10, optB88-vdW and RPBE are single points on those structures. optB88-vdW is close kin to rev-vdW-DF2, so their agreement shows little. RPBE has no dispersion, so it binds large fragments too weakly, to the slab and to each other. A star marks what is adsorbed. Energies are electronic, with no zero-point energy unless they say so. PET-MAD ran with D3 dispersion. The slab is Mo64, with its lowest 32 atoms held, in a cell of 1.12 nm² by 22.5 Å, with a dipole correction. Its k-mesh is 2×2 shifted for structures and 3×3 for energies, which are extrapolated from a Gaussian smearing of 0.2 eV. Each energy had a search for lower electronic states. rev-vdW-DF2's also tested for a magnet, and the other methods have spin only where it found one. In a bond or a structure the slab's atoms are marked (s) and the layer's (l), and z is from the slab's highest atom under the layer alone. Atoms count as bonded within 1.22 times the sum of their covalent radii plus 0.1 Å, and hollows of different stacking aren't told apart. Wavenumbers are with the slab held still, so by the reduced mass the stretch of a bond to one of its atoms is too low, by up to about half where that atom is much the lighter. The layer is held still too, so the stretch of a heavy atom's bond to one of its light atoms can be several times too low. The layer's copies are spectators, and whatever the equation names is added to them. Every structure has that same count, which stay whole on the slab but are arranged anew, and its energy is taken against the layer alone, as its own search arranged it, which needn't be the lowest way. What is added can squeeze the spectators into the rest of a small cell, which can cost more than on a wide face at this coverage. Only a metal atom that is added, bare or in a complex, may bond to spectators, and not if one of its ligands is their like. Any other bond to one counts as another species, and so as another step. Whether such a layer would form, or last at a process's temperature, isn't tested here.", "the_layer_alone_in_rev-vdW-DF2": {"copies_by_their_bonds": {"C to 3 Mo": 3, "C to 5 Mo": 3, "C to 6 Mo": 2, "C to 4 Mo": 2}, "copies_under_a_slab_atom": 4, "it_rebuilds_the_face": "It moves atoms of the slab by up to about 1.5 Å."}, "known_errors": ["Against 9 binding energies of H, O and small molecules on Ru, Rh and Ir, derived from measurements, the mean absolute error was 0.33 eV (29% of the mean size) in rev-vdW-DF2, 0.49 (43%) in r²SCAN+rVV10, 0.33 (29%) in optB88-vdW and 0.29 (25%) in RPBE. In rev-vdW-DF2, all of them were too strong. RPBE's error is mostly that of NH₃ and two alkanes, which it binds too weakly or not at all. In rev-vdW-DF2, 7 differences between them of over 0.2 eV (0.61 on average) were 25% off, and 100% had the right sign. So rev-vdW-DF2 missed our pass mark (0.2 eV and 25%, with differences under 50% off and 85% right in sign). Trends between faces are barely tested. No measured case had a halogen, a precursor or a large ligand, or was on Mo or a compound.", "In all 26 whole reactions that were checked against tabulated enthalpies (of metal halides, carbonyls and RuO₄), all four methods put the way from the gaseous precursor to the film too far uphill, by a mean 1.6 to 1.9 eV a molecule (47% to 57% of the mean size). Their spread doesn't show this error, and how it's shared among the steps is unknown.", "That check is of clean faces. Among spectators only two values were checked, water's binding among O on Ru and CO's barrier to burning among O on Rh (with 0.44 of a layer, against the measured 0.5), and the mean absolute error was 0.18 eV (20% of the mean size) in rev-vdW-DF2, 0.33 (37%) in r²SCAN+rVV10, 0.18 (21%) in optB88-vdW and 0.27 (30%) in RPBE. These are too few for a pass.", "A lower arrangement may exist. A fragment that is no step's reactant has seldom had such a start.", "Of 161 random states and tops on covered faces, a search twice as long from another seed found one lower by over 0.1 eV for 29 (18%), by 1.12 eV at most, and only a higher one for 25. It found one for 1 of the 2 that had none.", "In 14 random cases with no spin in the narrower cells, VASP's r²SCAN+rVV10 gave the saddles' heights over their two ends within 0.008 eV of this program's on average (1.0% of their mean size), and 0.04 eV at worst."], "search": "The learned potential PET-MAD relaxed 56 starts, and then 64 changes to the lowest. Some were set aside, as it broke up (20 starts); two spectators came within bonding distance (12 starts); one of the slab's atoms left its site (1 start). Another learned potential relaxed the lowest again. DFT relaxed 3 of the proposed structures.", "reaction": "MoOBr3(g) → MoOBr3*", "its_energy_eV": {"covered": {"rev-vdW-DF2": -5.94, "r²SCAN+rVV10": -6.05, "optB88-vdW": -5.76, "RPBE": -3.37, "range": "2.68 eV, 51% of their mean size (0.29 eV without RPBE)", "signs": "agree"}, "clean": {"rev-vdW-DF2": -5.92, "r²SCAN+rVV10": -6.42, "optB88-vdW": -5.81, "RPBE": -3.7}}, "rise_from_the_clean_face_eV": {"rev-vdW-DF2": -0.02, "r²SCAN+rVV10": 0.36, "optB88-vdW": 0.05, "RPBE": 0.32, "range": "0.38 eV, 203% of their mean size (0.38 eV without RPBE)", "signs": "too near zero to tell"}, "in_rev-vdW-DF2": {"bonded": "Mo to 4 Mo; Br to 2 Mo; Br to 1 Mo (×2); O to 3 Mo", "bonded_on_the_clean_face": "Mo to 4 Mo; Br to 2 Mo; Br to 3 Mo (×2); O to 3 Mo", "bonds_to_the_slab_Å": {"Mo1–Mo(s)": [2.41, 2.74, 2.95, 2.96], "Br2–Mo(s)": [2.75, 2.75], "Br3–Mo(s)": [2.74], "Br4–Mo(s)": [2.68], "O5–Mo(s)": [2.07, 2.14, 2.17]}, "own_bonds_Å": {"Mo1–Br2": 2.79, "Mo1–Br3": 2.62, "Mo1–Br4": 2.62, "Mo1–O5": 2.09}, "bader_charge_e": -1.77, "bader_charges_e": {"Mo1": 0.81, "Br2": -0.49, "Br3": -0.5, "Br4": -0.47, "O5": -1.11}, "work_function_eV": {"the_layer_alone": 5.08, "with_it": 4.91}, "wavenumbers_cm-1": "43 53 55 81 103 104 114 127 150 158 202 210 369 440 457", "to_the_nearest_spectators_Å": ["O5–C(l) 2.85", "Br3–C(l) 3.57", "Br4–C(l) 3.64"], "structure_Å": "Mo1 0.00 0.00 0.76; Br2 -2.67 -0.51 1.39; Br3 0.56 -2.44 1.53; Br4 -0.68 2.18 2.04; O5 1.79 0.90 0.20; Mo(s) -2.22 1.75 -0.11; Mo(s) -0.83 -0.66 -1.40; Mo(s) 0.45 1.80 -1.25; Mo(s) 2.11 -0.59 -1.20; Mo(s) -3.41 -0.48 -1.26; Mo(s) 0.58 -2.99 -1.16; Mo(s) 3.20 2.06 -0.94; C(l) 1.73 3.40 -1.18; C(l) 2.10 -4.38 -1.04; C(l) -3.69 3.25 0.29"}, "doubts": ["Some of these results are doubtful; see the notes after them."], "notes_on_the_results": {"doubts": ["MoOBr3*, with the layer, moves an atom of the slab by about 1.51 Å, so it doesn't simply lie on the face as that was cut.", "In rev-vdW-DF2 1 of 3 starts of MoOBr3* didn't stay as they were. The lowest of those became MoOBr2* + Br*, 0.40 eV below the given state, which may be short-lived."]}, "run_times": ["a search for a fragment's layers with the learned potential PET-MAD (82 atoms): 2,179 s on 16 vCPUs (AMD EPYC).", "anneals by molecular dynamics, and relaxations with a learned potential, and not DFT (74 atoms): 106 s on one shared H100.", "relaxations with a learned potential, and not DFT, 2 runs (74 to 79 atoms): 1 to 2 s each on one shared H100.", "rev-vdW-DF2 relaxation of a slab in our DFT code, 8 runs (74 to 79 atoms): 49 to 602 s each on 16 vCPUs (AMD EPYC, Intel Xeon).", "rev-vdW-DF2 single point on a slab in our DFT code, with a search for lower electronic states, 3 runs (74 to 79 atoms): 37 to 441 s each on 16 vCPUs (AMD EPYC).", "a search for a fragment's poses with the learned potential PET-MAD (69 atoms): 373 s on 16 vCPUs (AMD EPYC).", "a search for a fragment's poses among spectators with the learned potential PET-MAD (79 atoms): 564 s on 16 vCPUs (Intel Xeon).", "r²SCAN+rVV10 single point on a slab in our DFT code, with a search for lower electronic states, 2 runs (74 to 79 atoms): 145 to 177 s each on 16 vCPUs (AMD EPYC).", "optB88-vdW single point on a slab in our DFT code, with a search for lower electronic states, 2 runs (74 to 79 atoms): 43 to 51 s each on 16 vCPUs (AMD EPYC).", "RPBE single point on a slab in our DFT code, with a search for lower electronic states, 2 runs (74 to 79 atoms): 40 to 62 s each on 16 vCPUs (AMD EPYC).", "rev-vdW-DF2 force constants of an adsorbate by finite differences in our DFT code (79 atoms): 819 s on 16 vCPUs (Intel Xeon)."]}